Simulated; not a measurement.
{"formula": "BaGa2Se4", "space_group": "I422", "property": "piezoelectric response", "method": {"name": "r²SCAN+rVV10, from the Berry phases and stresses of strained cells, the Born charges and the vibrations at Γ, at 0 K, with the response to a field in r²SCAN", "program": "dft", "known_error": "In our tests of r²SCAN on three crystals like wurtzite, d₃₃ was 2 to 20% from the measured one, and a soft crystal's coefficients, or those whose electrons' and atoms' parts largely cancel, can be much further off."}, "notes": ["The coefficients are the independent ones of one domain, in Voigt's notation, with x along a and y in the plane of a and b. e is for a held strain, and d for a free crystal. Both change sign in the inverted crystal.", "The remaining notes are on the crystal's structure and ground state.", "The gap in r²SCAN+rVV10 is typically 20 to 30% too narrow, by our tests."], "values": {"largest_longitudinal_e_C_per_m2": 0.0, "largest_longitudinal_d_pC_per_N": 0.0, "largest_shear_d_pC_per_N": 6.5, "size_of_hydrostatic_d_pC_per_N": 0.0, "largest_longitudinal_g_mV_m_per_N": 0.0, "largest_thickness_coupling_k2_percent": 0.0, "largest_shear_thickness_coupling_k2_percent": 0.3, "largest_clamped_film_e31f_C_per_m2": 0.13, "largest_harvesting_figure_GPa": 0.24, "e_C_per_m2": {"e14": -0.13}, "d_pC_per_N": {"d14": -6.5}, "elastic_constants_GPa": {"C11": 51.9, "C12": 19.8, "C13": 18.8, "C33": 87.1, "C44": 20.5, "C66": 15.4}}, "structure": {"cell": {"a": 7.995, "c": 6.242}, "sites": [["Ba", "2a", 0, 0, 0], ["Ga", "4c", 0, 0.5, 0], ["Se", "8j", 0.1636, 0.6636, 0.25]], "relaxed_in": "r²SCAN+rVV10", "starting_structure": "a calculated one from the Open Quantum Materials Database"}, "ground_state": {"method": "r²SCAN+rVV10", "program": "dft", "energy_above_hull_meV_per_atom": 8, "magnetic_order": "none"}, "notes_on_the_results": {"notes": ["Its symmetry allows a shear response alone, and no longitudinal one. Of e₁₄, −0.06 comes from the electrons with the atoms held, and −0.07 from the atoms' shifts, to which the vibration at 134 cm⁻¹ (71% Se, 18% Ba and 12% Ga, by kinetic energy) gives −0.10.", "A plate's most nearly longitudinal thickness vibration has a coupling k² of under 0.1%, however the plate is cut. A shear thickness vibration's k² is up to 0.3%, with the normal along (x, y, z) = (0.76, 0.00, 0.65). Its motion is along (x, y, z) = (0.00, 1.00, 0.00), with an e of 0.07 C/m² in size and a stiffness at zero field of 17.6 GPa. The static permittivity along that normal is 9.9.", "In a film that its substrate holds in the plane, the transverse coefficient e₃₁,f, which is the charge on its faces for a stretch in the plane, is up to 0.13 C/m² in size, with the film's normal along any direction normal to c. With that normal, e₃₁,f is −0.13 C/m² for a stretch along (x, y, z) = (0.00, 0.71, 0.71) if the normal lies along x, against +0.13 for one across that. Of the −0.13, −0.06 comes from the electrons with the atoms held, and −0.07 from the atoms' shifts, to which the vibration at 134 cm⁻¹ (71% Se, 18% Ba and 12% Ga, by kinetic energy) gives −0.10. The harvesting figure e₃₁,f²/ε is up to 0.24 GPa, with the normal along any direction normal to c, where the film's relative permittivity is 8.3.", "The largest shear coefficient of any cut is 6.5 pC/N in size, with the field along any direction normal to c, and the shear in the plane normal to the field. The crystal isn't polar, so an equal pressure on all sides gives no polarisation.", "The remaining notes are on the crystal's structure and ground state.", "The crystal lies 8 meV per atom above another structure of this formula, one from the Materials Project in space group Cccm."]}, "run_times": {"this_property": ["r²SCAN+rVV10 finite-difference Γ-point phonons with their ground state (7 atoms, 96 k-points): 37 s on 16 vCPUs (Intel Xeon).", "r²SCAN DFPT permittivity and Born charges with their ground state (7 atoms, 96 k-points, further k-points of its own for the field's response): 26 s on 4 vCPUs (AMD EPYC).", "r²SCAN+rVV10 single point with Berry-phase polarisation, 5 runs (7 atoms, 4×4×4 k-mesh): 13 to 19 s each on 4 vCPUs (Intel Xeon), summing to 82 s.", "Together these used 17 vCPU-minutes."]}}